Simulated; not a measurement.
{"formula": "Pu2ClF4", "space_group": "R-3m", "property": "Bader charges", "method": {"name": "r²SCAN+U (U = 1 eV on Pu), with Bader's analysis of the density", "program": "our DFT code", "known_error": "In our tests on over 100 crystals, our DFT code's and VASP's mean charges of an element differed by 0.01 e in the median, and by about 0.3 e at most, in perchlorates, where our DFT code's match a calculation with all the electrons."}, "notes": ["A Bader charge is not an oxidation state: in a salt it's usually smaller, and in an alloy it also counts how the atoms share the space.", "Our own script averages the atoms' charges, and gives any maximum of the density on a bond between two like atoms of a non-metal or metalloid to those atoms.", "Electrons between the atoms, as in an electride, count as an atom's unless the density has a maximum there.", "The values leave out spin–orbit coupling.", "The remaining notes are on the crystal's structure and ground state.", "The ground state's moments on plutonium are the spins alone, without the orbital moments that spin–orbit coupling brings. The real moments on plutonium, and their order, may be quite different, and in many such metals they vanish.", "r²SCAN+U can choose the wrong magnetic order, or give one to a crystal that really has none."], "caution": "The crystal's structure or ground state is in some doubt; see the notes after the results.", "values": {"mean_charges_e": {"Pu": 2.02, "Cl": -0.78, "F": -0.81}, "mean_basin_volumes_Å3": {"Pu": 19.5, "Cl": 27.2, "F": 12.4}}, "structure": {"cell": {"a": 4.163, "c": 23.161}, "sites": [["Pu", "6c", 0, 0, 0.2405], ["Cl", "3a", 0, 0, 0], ["F", "6c", 0, 0, 0.1364], ["F", "6c", 0, 0, 0.4206]], "relaxed_in": "r²SCAN+U (U = 1 eV on Pu)", "starting_structure": "a calculated one from the Alexandria database"}, "ground_state": {"method": "r²SCAN+U", "program": "our DFT code", "energy_above_hull_meV_per_atom": 0, "magnetic_order": "ferromagnetic", "kind_of_order_is_decided_in_this_method": false}, "notes_on_the_results": {"notes": ["The remaining notes are on the crystal's structure and ground state.", "The lowest calculated mixture of competing phases rests on the fitted energy of Pu, with which that metal's compounds can be off by 1 eV for each of its atoms. Alloys and other metal-rich compounds of Pu are left out in r²SCAN+U, and one of them might lower the mixture.", "The magnetic order is undecided, since the lowest states are too close to rank with confidence.", "In its magnetic order, a distortion strains the crystal by up to 0.9% and shifts atoms by up to 0.05 Å, which is averaged out in the structure that is given.", "The crystal comes out as a metal with its U, which suits insulators: a U favours moments, and an order of charges or orbitals that would open a gap can be missed."]}, "run_times": {"this_property": ["Our DFT code, r²SCAN+U single point with Bader charges (7 atoms, 768 k-points, spin-polarised): 70 s on 16 vCPUs (AMD EPYC)."]}}